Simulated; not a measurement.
{"material": "amorphous Ti₀.₉B₀.₁O₁.₄₂N₀.₃₅ on GaN", "family": "amorphous insulators on GaN and silicon carbide", "design": {"channel": "GaN", "host": "Ti", "guest": "B", "share": 0.1, "nitrogen": 0.2}, "what": "one cell of amorphous Ti₀.₉B₀.₁O₁.₄₂N₀.₃₅", "formula": "Ti35B4N14O55", "method": "Quenched from the melt with the learned potential PET-MAD, which also gave the vibrations, and relaxed with its cell in r²SCAN (our DFT code). The gap with vibrations is from one snapshot, so its difference from the gap at rest is noisy. A gap is at Γ. It passes over one filled level for every 20 anions, and up to as many empty ones that are spread over fewer than ten atoms. The optical permittivity is from r²SCAN in VASP.", "check_against_measurements": {"summary": "Barriers for holes were compared with 18 photoemission values from three groups, mostly of simple oxides on GaN. A change of insulator within one group's values was 0.63 eV off, against 1.03 eV for predicting no change, but among the metal oxides alone it was hardly better than predicting no change. Barriers for electrons failed the same check (1.6 eV off, no better than no change), and oxynitrides, the interface's own dipole and the other properties are unchecked.", "properties": {"barrier for holes": {"bar": "missed, with an error in a change of 0.63 eV, where 0.5 was allowed and predicting no change gives 1.03", "least_change_taken_as_resolved": "0.65 eV"}}, "failed": {"barrier for electrons": "an error in a change of 1.63 eV, against a bar of 0.50 and 1.60 for predicting no change"}}, "known_limit": "Against 12 measured cases on GaN and SiC, ten of this method's conduction edges were within about 0.8 eV, as often high as low. MgO's was about 3 eV too low, and that of an oxide of Al and Ti 1.5 eV too high. So a change in the barrier for electrons between insulators was no better than predicting none.", "caveats": ["By our own rule, a cell is partly crystallised if its cations' strongest Bragg peak is over half a perfect crystal's. Glassy ones have 0.15 to 0.4 of it, and some lie between.", "The hybrid's gaps of these glasses can miss those of real films by about 2 eV either way. Silica's is 9.9 eV against a measured 8.9 (Afanas'ev and Stesmans, 2000), and MgO's barriers on GaN are 2.3 eV for holes and 0.1 for electrons, against a measured 1.2 and 2.8 (Supardan and colleagues, 2019)."], "quench_ps": 14.1, "partly_crystallised": false, "gap_ev": {"r2scan": 2.705, "hse06": 3.713, "dielectric_dependent_pbe0": 4.012, "dielectric_dependent_pbe0_with_vibrations": 3.659}, "cations": {"B": {"anions_around": 3.0, "median_bond_angstrom": 1.409}, "Ti": {"anions_around": 5.2, "median_bond_angstrom": 1.935}}, "largest_force_left_ev_angstrom": 0.049, "structure_from_learned_potential": {"lattice_angstrom": [[11.227, 0.0, 0.0], [0.0, 11.227, 0.0], [0.0, 0.0, 11.227]], "sites_fractional": [["O", 0.9343, 0.7846, 0.4685], ["O", 0.6337, 0.7902, 0.3873], ["O", 0.0156, 0.9354, 0.1865], ["O", 0.6013, 0.4382, 0.0749], ["N", 0.7331, 0.1875, 0.1194], ["O", 0.0674, 0.5269, 0.8522], ["Ti", 0.6643, 0.9644, 0.3675], ["Ti", 0.65, 0.4565, 0.2237], ["Ti", 0.3233, 0.2554, 0.0751], ["O", 0.9457, 0.6133, 0.6689], ["Ti", 0.328, 0.4844, 0.8643], ["O", 0.4859, 0.223, 0.0887], ["N", 0.7032, 0.1863, 0.6112], ["Ti", 0.5252, 0.3572, 0.9563], ["Ti", 0.9114, 0.4589, 0.5172], ["O", 0.8358, 0.896, 0.0116], ["Ti", 0.3129, 0.7631, 0.0173], ["O", 0.0915, 0.9249, 0.5053], ["N", 0.155, 0.7967, 0.9682], ["O", 0.2754, 0.616, 0.7526], ["Ti", 0.5988, 0.0555, 0.6066], ["Ti", 0.8289, 0.7184, 0.763], ["Ti", 0.7753, 0.7099, 0.4502], ["O", 0.3536, 0.9162, 0.0737], ["N", 0.2523, 0.2233, 0.564], ["N", 0.9437, 0.6866, 0.0886], ["Ti", 0.0739, 0.6913, 0.4314], ["O", 0.8961, 0.8928, 0.7481], ["O", 0.2086, 0.1354, 0.0727], ["N", 0.3682, 0.8344, 0.3466], ["B", 0.3446, 0.5241, 0.4205], ["O", 0.5282, 0.9996, 0.467], ["O", 0.2244, 0.0382, 0.3133], ["O", 0.4353, 0.7739, 0.9035], ["Ti", 0.8304, 0.1526, 0.4988], ["O", 0.9598, 0.0872, 0.3554], ["Ti", 0.5083, 0.9406, 0.1037], ["N", 0.5185, 0.0329, 0.2487], ["O", 0.7756, 0.9441, 0.2355], ["B", 0.334, 0.1283, 0.5738], ["N", 0.2947, 0.398, 0.7099], ["O", 0.4037, 0.6219, 0.4688], ["O", 0.5915, 0.3268, 0.2977], ["Ti", 0.0716, 0.6448, 0.9857], ["Ti", 0.0852, 0.9758, 0.3485], ["Ti", 0.7386, 0.9523, 0.8981], ["B", 0.1113, 0.0884, 0.8105], ["O", 0.5847, 0.9612, 0.7345], ["O", 0.7744, 0.5547, 0.474], ["O", 0.0592, 0.4324, 0.6223], ["Ti", 0.5314, 0.8021, 0.7801], ["N", 0.1716, 0.9994, 0.7433], ["Ti", 0.2448, 0.5342, 0.177], ["Ti", 0.8972, 0.9178, 0.583], ["O", 0.5605, 0.7949, 0.1542], ["O", 0.8854, 0.3558, 0.9167], ["O", 0.936, 0.0796, 0.5947], ["O", 0.2529, 0.541, 0.3419], ["O", 0.1078, 0.2065, 0.7943], ["O", 0.9642, 0.7291, 0.8711], ["O", 0.5502, 0.3866, 0.64], ["O", 0.3778, 0.4133, 0.4544], ["Ti", 0.0628, 0.8602, 0.8367], ["Ti", 0.3727, 0.6691, 0.6264], ["O", 0.8366, 0.7138, 0.2792], ["O", 0.3647, 0.8259, 0.6582], ["O", 0.1557, 0.7832, 0.3116], ["O", 0.048, 0.0307, 0.904], ["O", 0.8026, 0.1003, 0.876], ["Ti", 0.1104, 0.5925, 0.6907], ["O", 0.7925, 0.5752, 0.8398], ["Ti", 0.5992, 0.1887, 0.2142], ["Ti", 0.2133, 0.9053, 0.627], ["O", 0.8875, 0.3138, 0.4632], ["O", 0.6904, 0.7906, 0.8383], ["Ti", 0.9049, 0.47, 0.8063], ["O", 0.2606, 0.5829, 0.9967], ["O", 0.8241, 0.4037, 0.6735], ["O", 0.4835, 0.4987, 0.877], ["O", 0.5215, 0.6696, 0.689], ["Ti", 0.9306, 0.576, 0.2243], ["O", 0.6387, 0.2913, 0.8595], ["N", 0.3246, 0.6986, 0.1853], ["Ti", 0.3841, 0.9912, 0.3654], ["N", 0.9967, 0.5561, 0.3878], ["Ti", 0.6795, 0.3235, 0.7024], ["O", 0.7274, 0.1348, 0.3441], ["O", 0.5579, 0.5773, 0.2812], ["O", 0.1181, 0.779, 0.7051], ["O", 0.3143, 0.0159, 0.5294], ["O", 0.771, 0.7614, 0.61], ["Ti", 0.3974, 0.3355, 0.5947], ["Ti", 0.0741, 0.0535, 0.068], ["Ti", 0.504, 0.7261, 0.2869], ["Ti", 0.8331, 0.2149, 0.9863], ["O", 0.181, 0.6466, 0.5466], ["B", 0.2769, 0.7716, 0.2799], ["N", 0.3497, 0.3305, 0.9355], ["O", 0.6043, 0.9832, 0.9807], ["O", 0.086, 0.5353, 0.1421], ["O", 0.2996, 0.3838, 0.1689], ["O", 0.4485, 0.159, 0.6144], ["Ti", 0.8479, 0.0958, 0.2203], ["Ti", 0.8842, 0.8229, 0.1524], ["O", 0.8142, 0.4694, 0.2112], ["Ti", 0.1637, 0.3052, 0.6711], ["N", 0.9549, 0.1582, 0.0938], ["N", 0.7534, 0.9777, 0.5111]]}, "structure_after_r2scan": {"lattice_angstrom": [[10.881, -0.175, 0.011], [-0.175, 11.458, 0.359], [0.011, 0.359, 11.332]], "sites_fractional": [["O", 0.9201, 0.8036, 0.447], ["O", 0.6277, 0.7907, 0.3953], ["O", 0.0076, 0.935, 0.1858], ["O", 0.6036, 0.4443, 0.0747], ["N", 0.7301, 0.1867, 0.1171], ["O", 0.0718, 0.5341, 0.8538], ["Ti", 0.6595, 0.9623, 0.3726], ["Ti", 0.6445, 0.4609, 0.225], ["Ti", 0.3182, 0.2585, 0.0823], ["O", 0.9491, 0.6211, 0.6676], ["Ti", 0.3338, 0.4881, 0.8666], ["O", 0.485, 0.2339, 0.094], ["N", 0.7089, 0.1825, 0.6098], ["Ti", 0.5327, 0.3604, 0.961], ["Ti", 0.907, 0.4602, 0.521], ["O", 0.8238, 0.8919, 0.0099], ["Ti", 0.32, 0.7555, 0.0201], ["O", 0.0916, 0.913, 0.5044], ["N", 0.1595, 0.7857, 0.967], ["O", 0.2885, 0.6081, 0.7383], ["Ti", 0.5989, 0.0541, 0.6032], ["Ti", 0.8248, 0.718, 0.7606], ["Ti", 0.7686, 0.7038, 0.4495], ["O", 0.3542, 0.9092, 0.0646], ["N", 0.2527, 0.2314, 0.5691], ["N", 0.9468, 0.696, 0.0987], ["Ti", 0.0655, 0.7094, 0.4391], ["O", 0.9053, 0.8847, 0.7371], ["O", 0.2083, 0.1328, 0.0685], ["N", 0.364, 0.8414, 0.3371], ["B", 0.3568, 0.528, 0.4228], ["O", 0.522, 0.9975, 0.467], ["O", 0.2189, 0.0374, 0.3036], ["O", 0.4363, 0.7655, 0.8971], ["Ti", 0.8335, 0.1548, 0.4943], ["O", 0.9615, 0.0866, 0.3473], ["Ti", 0.5066, 0.9444, 0.1096], ["N", 0.5129, 0.0396, 0.2465], ["O", 0.768, 0.9463, 0.2376], ["B", 0.3316, 0.1353, 0.5674], ["N", 0.298, 0.3863, 0.7222], ["O", 0.4097, 0.636, 0.4514], ["O", 0.5881, 0.3273, 0.2988], ["Ti", 0.0678, 0.6434, 0.9909], ["Ti", 0.0768, 0.9723, 0.3444], ["Ti", 0.7267, 0.9526, 0.8919], ["B", 0.1134, 0.0786, 0.8069], ["O", 0.5901, 0.9621, 0.7385], ["O", 0.7637, 0.5497, 0.487], ["O", 0.0641, 0.4431, 0.6268], ["Ti", 0.5288, 0.7996, 0.7706], ["N", 0.1759, 0.9976, 0.7392], ["Ti", 0.2444, 0.5283, 0.1828], ["Ti", 0.8975, 0.9181, 0.5751], ["O", 0.5622, 0.8026, 0.1617], ["O", 0.8915, 0.3525, 0.916], ["O", 0.9444, 0.0766, 0.5832], ["O", 0.2632, 0.5218, 0.3453], ["O", 0.1051, 0.1946, 0.7919], ["O", 0.9604, 0.7258, 0.8756], ["O", 0.5623, 0.3711, 0.6677], ["O", 0.4019, 0.4327, 0.4815], ["Ti", 0.0676, 0.8535, 0.834], ["Ti", 0.3771, 0.6784, 0.6102], ["O", 0.8178, 0.706, 0.2776], ["O", 0.3749, 0.8314, 0.6486], ["O", 0.1476, 0.7833, 0.3085], ["O", 0.053, 0.0135, 0.9021], ["O", 0.7999, 0.098, 0.8661], ["Ti", 0.1151, 0.5948, 0.6876], ["O", 0.79, 0.5709, 0.8376], ["Ti", 0.601, 0.193, 0.2203], ["Ti", 0.2175, 0.9088, 0.6257], ["O", 0.89, 0.3188, 0.4683], ["O", 0.6905, 0.7897, 0.8346], ["Ti", 0.9075, 0.4736, 0.809], ["O", 0.2711, 0.5809, 0.0042], ["O", 0.8306, 0.4007, 0.6803], ["O", 0.4943, 0.4988, 0.8707], ["O", 0.5259, 0.6738, 0.679], ["Ti", 0.9286, 0.5823, 0.2344], ["O", 0.6522, 0.2823, 0.8797], ["N", 0.3206, 0.6974, 0.1931], ["Ti", 0.3799, 0.994, 0.3612], ["N", 0.9926, 0.5725, 0.3993], ["Ti", 0.6938, 0.3028, 0.7164], ["O", 0.7275, 0.1344, 0.3408], ["O", 0.5535, 0.5787, 0.2761], ["O", 0.1309, 0.7773, 0.7106], ["O", 0.3035, 0.0305, 0.5197], ["O", 0.7721, 0.7593, 0.6058], ["Ti", 0.4051, 0.3334, 0.6104], ["Ti", 0.0716, 0.0461, 0.0616], ["Ti", 0.4969, 0.7226, 0.2918], ["Ti", 0.8221, 0.2103, 0.9745], ["O", 0.1873, 0.6617, 0.5428], ["B", 0.2722, 0.7742, 0.2767], ["N", 0.3492, 0.3394, 0.9438], ["O", 0.597, 0.9867, 0.9776], ["O", 0.0817, 0.5361, 0.1504], ["O", 0.2866, 0.3764, 0.1742], ["O", 0.4509, 0.158, 0.6082], ["Ti", 0.8476, 0.0935, 0.2135], ["Ti", 0.87, 0.8218, 0.1523], ["O", 0.8138, 0.4699, 0.2223], ["Ti", 0.1607, 0.3052, 0.6738], ["N", 0.9488, 0.1462, 0.0767], ["N", 0.7478, 0.983, 0.5135]]}, "run_times": ["r²SCAN and HSE06 on the channel's crystal in our DFT code (4 atoms): 11 s on 16 vCPUs (Intel Xeon).", "melt, quench and vibrations of the glass with PET-MAD, 6 runs (108 atoms): 2,023 to 2,277 s each on 4 vCPUs (AMD EPYC).", "r²SCAN relaxation of the glass in our DFT code, 6 runs (108 atoms): 264 to 528 s each on 16 vCPUs (Intel Xeon).", "levels of the glass in our DFT code, once with HSE06 and twice with dielectric-dependent PBE0, 6 runs (108 atoms): 403 to 720 s each on 16 vCPUs (Intel Xeon).", "melt and quench of the insulator on the channel with PET-MAD, 10 runs (290 atoms): 807 to 1,918 s each on 16 vCPUs (AMD EPYC, Intel Xeon).", "r²SCAN relaxation of the stack in our DFT code, 10 runs (380 atoms): 521 to 1,030 s each on 16 vCPUs (Intel Xeon)."]}